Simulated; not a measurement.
{"formula": "La2RuCuN", "space_group": "P4/mmm", "property": "plasma frequency and Fermi velocity", "method": {"name": "r²SCAN", "program": "The DFT code and BoltzTraP2 26.3.1", "known_error": "In our tests on 28 metals, its plasma frequencies missed the measured ones by 13% in the median and were mostly too high, most of all in the magnets Fe and FeSn, at 1.7 and 2.6 times the measured."}, "notes": ["BoltzTraP2 interpolated the bands from 468 irreducible k-points. The sums over the Fermi surface are at 300 K, without spin–orbit coupling. The plasma frequency is Drude's, unscreened. All electrons are taken to have one mean free path λ, which isn't calculated. Correlations that make electrons heavier are left out."], "structure": {"cell": {"a": 5.221, "c": 3.817}, "sites": [["La", "2e", 0, 0.5, 0.5], ["Ru", "1a", 0, 0, 0], ["Cu", "1c", 0.5, 0.5, 0], ["N", "1b", 0, 0, 0.5]], "relaxed_in": "r²SCAN", "starting_structure": "a calculated one from the Alexandria database"}, "values": {"plasma_frequency_eV": 4.09, "rms_fermi_velocity_1e5_m_per_s": 6.03, "resistivity_times_mean_free_path_1e-16_ohm_m2": 18.5, "lowest_plasma_frequency_eV": 3.99, "highest_plasma_frequency_eV": 4.28, "resistivity_times_mean_free_path_along_best_axis_1e-16_ohm_m2": 18.4, "resistivity_times_mean_free_path_along_worst_axis_1e-16_ohm_m2": 18.7}, "ground_state": {"method": "r²SCAN", "program": "dft", "energy_above_hull_meV_per_atom": 110, "magnetic_order": "none"}, "notes_on_the_results": {"notes": ["The plasma frequency is 3.99 eV in the ab plane and 4.28 along c, with a root mean square of 4.09. On their own k-mesh, these sums have 0.37 states per eV and atom at the Fermi level.", "The resistivity times λ is 18.4 × 10⁻¹⁶ Ω m² in the ab plane and 18.7 along c, with a harmonic mean of 18.5."]}, "run_times": {"this_property": ["r²SCAN single point with band energies, 4 runs (5 atoms, 432 k-points): from 8 s (bands at 80 k-points) to 14 s (bands at 320 k-points) on 4 vCPUs (AMD EPYC), summing to 47 s.", "r²SCAN single point with band energies (5 atoms, 432 k-points, bands at 468 k-points): 5 s on 16 vCPUs (AMD EPYC).", "BoltzTraP2, band interpolation and Boltzmann transport, 3 runs (5 atoms): from 5 s (4 bands, 195 irreducible k-points) to 6 s (5 bands, 80 irreducible k-points) on 4 vCPUs (Intel Xeon), summing to 16 s.", "Together these used 5.5 vCPU-minutes."]}}